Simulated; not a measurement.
{"formula": "La8Ir2In", "space_group": "C2/m", "property": "electric field gradients and quadrupole couplings", "method": {"name": "r²SCAN", "program": "dft", "known_error": "These runs use the DFT code's usual PAW data, as the ground state did."}, "notes": ["The gradients are for atoms at rest. Vzz is the tensor's principal value of largest size. A coupling is the size of eQVzz/h, for the isotope's tabulated quadrupole moment Q (Stone, IAEA, INDC(NDS)-0833, 2021). A site's number counts its element's sites in the structure's order.", "Spin–orbit coupling is left out, which can move the gradients at and beside Ir and In. In our tests it moved some heavy elements' by next to nothing, and Bi's in Bi₂Se₃ by over half.", "At La1, La2, La3 and In, a coarser mesh of k-points may change the gradient by up to a quarter, or by 0.04 × 10²¹ V/m² where it is small.", "The gradients are those of the magnetic state, whose order, uneven filling of the orbitals or slight distortion can give a site a gradient or an asymmetry that the structure's symmetry forbids. Where it makes a site's atoms differ, the largest is given. An NQR line leaves out the hyperfine field of that order, which would split it."], "caution": "Some of these results are doubtful; see the notes after them.", "values": {"sites": {"La1": {"Vzz_1e21_V_per_m2": 10.2, "asymmetry": 0.88, "isotope": "139La", "quadrupole_coupling_size_MHz": 50.9, "highest_NQR_line_MHz": 10.0}, "La2": {"Vzz_1e21_V_per_m2": 19.8, "asymmetry": 0.06, "isotope": "139La", "quadrupole_coupling_size_MHz": 98.8, "highest_NQR_line_MHz": 21.2}, "La3": {"Vzz_1e21_V_per_m2": 5.42, "asymmetry": 0.29, "isotope": "139La", "quadrupole_coupling_size_MHz": 27.0, "highest_NQR_line_MHz": 5.74}, "Ir": {"Vzz_1e21_V_per_m2": 15.1, "asymmetry": 0.97, "isotope": "191Ir", "quadrupole_coupling_size_MHz": 298, "highest_NQR_line_MHz": 171}, "In": {"Vzz_1e21_V_per_m2": 3.66, "asymmetry": 0.62, "isotope": "115In", "quadrupole_coupling_size_MHz": 68.3, "highest_NQR_line_MHz": 11.0}}}, "structure": {"cell": {"a": 8.961, "b": 14.241, "c": 5.702, "beta": 102.96}, "sites": [["La", "4g", 0, 0.253, 0], ["La", "4i", 0.4021, 0, 0.2071], ["La", "8j", 0.2023, 0.1246, 0.5487], ["Ir", "4h", 0, 0.292, 0.5], ["In", "2a", 0, 0, 0]], "relaxed_in": "r²SCAN", "starting_structure": "a calculated one from the Alexandria database"}, "ground_state": {"method": "r²SCAN", "program": "dft", "energy_above_hull_meV_per_atom": 89, "magnetic_order": "antiferromagnetic", "kind_of_order_is_decided_in_this_method": false}, "notes_on_the_results": {"notes": ["The gradient at Ir is less sure than the known error says.", "Where the asymmetry is near 1, Vzz's sign and axis say little.", "The remaining notes are on the crystal's structure and ground state.", "The magnetic order is undecided, since the lowest states are too close to rank with confidence. DFT often gives a metal weak moments that the real one lacks, so this one's may not be real."]}, "run_times": {"this_property": ["r²SCAN single point with electric field gradients (22 atoms, 308 k-points, spin-polarised): 5.5 min on 60 vCPUs (Intel Xeon).", "r²SCAN single point with electric field gradients on a coarser k-mesh as a check (22 atoms, 144 k-points, spin-polarised): 3.5 min on 16 vCPUs (Intel Xeon).", "Together these used 6.5 vCPU-hours."]}}